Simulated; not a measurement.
{"step": "H in the O vacancy → the vacancy + H on a nearby anion, in a cell of charge +1", "site": "a vacancy of O", "place": "0.7 Å into the monoclinic HfO₂ from interface 1, monoclinic HfO₂(001) under amorphous SiO₂", "stack": "monoclinic HfO₂(001) on amorphous SiO₂", "series": ["the reactions of one O vacancy (at O191, a vacancy of O) in a stack of monoclinic HfO₂(001) on amorphous SiO₂, by the reagent", "the step H in the O vacancy → the vacancy + H on a nearby anion, in a cell of charge +1, at the O vacancy of monoclinic HfO₂ in a stack of monoclinic HfO₂(001) on amorphous SiO₂, by its depth at interface 1, monoclinic HfO₂(001) under amorphous SiO₂", "H in the O vacancy → the vacancy + H on a nearby anion, in a cell of charge +1, at the vacancy that O191 leaves in a stack of monoclinic HfO₂(001) on amorphous SiO₂, and in stacks of the same bonding, by the share of Zr among Hf and Zr"], "model": "The clean cell has 267 atoms and is 11.5 × 11.6 Å in the plane. It repeats 13 Å of monoclinic HfO₂ and 14 Å of amorphous SiO₂, with no vacuum. The periodic stack has 13 Å of monoclinic HfO₂(001), at its own lattice, and 14 Å of amorphous SiO₂, with two abrupt interfaces and no hydrogen. The glass was melted and quenched between the crystal's faces, with springs to keep the crystal whole, on the learned potential NEP89, and then annealed on the learned potential PET-MAD, while a restraint kept the layers from polarising along the normal. This one was chosen from 8 that r²SCAN relaxed, by their energies, gaps, built-in fields and odd coordinations. r²SCAN aged it by keeping whichever of 377 local disturbances lowered it, and relaxed its atoms and its period. It is one model of many possible local structures.", "method": "Plane-wave PAW DFT in our DFT code, with waves that fade out about a cutoff of 510 eV and end at 561, the one k-point (¼, ¼, ¼) and 0.01 eV of Gaussian smearing. A model of springs sketched routes for this step, with its possible partners and the sides from which they meet. A learned potential followed those, and proposed 4 routes. The meta-GGA r²SCAN took a single point at each one's top, and relaxed the ends of each, with all atoms free in a fixed lattice. It ran a climbing-image nudged elastic band of five inner images on 1 of them. The screened hybrid HSE06 then relaxed that route's ends and band again. The values in the double range-separated hybrid HISS are single points on HSE06's structures. A charge's periodic images are removed by this study's own solution of Komsa and Pasquarello's model for layered dielectrics. A band edge is the bulk's in the same functional, lined up by the potential in its layer. Every functional's start, top and end were solved with a search for lower electronic states. This is one step at one site of one model, and another mechanism can be lower. The energies have no vibrations, tunnelling or temperature.", "known_errors": "Against 10 measured activation energies of H₂'s reaction with dangling bonds and of the H's loss, with zero-point terms, HSE06 was 0.35 eV off on average (16% of their size). That missed our marks, but beat predicting no change between like cases. The others' mean misses were: HISS 0.36 eV (17%), r²SCAN 0.39 eV (18%). At the Si and Ge of a channel, its barriers counted from H₂ in the gas were on average 0.33 eV too low (21%), and its energies to free an H atom 0.48 eV too high (18%). Some of the measured barriers count from H₂ dissolved in the oxide, which could move that first error by 0.1 eV (6%) either way. Those are all in Si, SiGe, SiC or SiO₂, and no other material's, passivant's or step's energy was checked. In 162 cases drawn at random, a wider search from another seed found a top over 0.1 eV lower in r²SCAN for 11, by up to 1.05 eV (65% of its barrier). In 124 cases, VASP's r²SCAN barrier on the same structures differed by 0.01 eV on average (0.9%).", "notes": ["In HSE06 and r²SCAN the end lies under 0.03 eV below the top, and so is hardly a minimum."], "conventions": "The reaction energy is the end's less the start's. Each is this route's own local minimum, with the reactants or the products side by side, and their lowest form can lie well under it. Atoms keep their numbers in the clean stack, but for added ones and the site's own H, which follow those, and z runs across the layers. Each near atom is given in one periodic image, so a bond may cross the cell's edge. An IAO charge is an atom's charge in our DFT code's intrinsic atomic orbitals. This thin cell's gap is wider than the bulk's, so it can hold a carrier on atoms that it would leave in a thick layer.", "bonds_in_HSE06": {"broken": ["Hf44–H268", "Hf49–H268"], "formed": ["O97–H268"]}, "barrier_eV": {"HSE06": 3.47, "HISS": 3.63, "r²SCAN": 3.57}, "reverse_barrier_eV": {"HSE06": 0.02, "HISS": 0.03, "r²SCAN": 0.02}, "reaction_energy_eV": {"HSE06": 3.45, "HISS": 3.6, "r²SCAN": 3.55}, "agreement_of_the_functionals": {"spread_of_the_barrier": "0.16 eV, or 5% of HSE06's barrier", "all_give_the_reaction_energy_one_sign": true}, "paths": {"HSE06": {"distance_along_it_angstrom": [0.0, 0.58, 1.06, 1.66, 2.18, 2.75, 3.08], "uncorrected_energy_eV": [0.0, 0.12, 0.49, 1.77, 3.27, 3.48, 3.47], "lengths_angstrom": {"Hf44–H268": [1.95, 1.92, 1.9, 1.95, 2.09, 2.54, 2.81], "Hf49–H268": [1.94, 1.91, 1.9, 2.01, 2.28, 2.46, 2.58], "O97–H268": [2.6, 2.46, 2.2, 1.68, 1.11, 0.97, 0.97]}}, "r²SCAN": {"distance_along_it_angstrom": [0.0, 0.53, 1.1, 1.61, 2.21, 2.75, 3.08], "uncorrected_energy_eV": [0.0, 0.11, 0.54, 1.58, 3.35, 3.59, 3.57], "lengths_angstrom": {"Hf44–H268": [1.95, 1.92, 1.9, 1.94, 2.11, 2.55, 2.82], "Hf49–H268": [1.94, 1.91, 1.9, 1.97, 2.28, 2.45, 2.57], "O97–H268": [2.6, 2.49, 2.19, 1.76, 1.12, 0.98, 0.97]}}}, "hydrogen's_vibrations_in_r²SCAN": {"moving_atoms_with_all_others_held": ["H268"], "harmonic_modes_per_cm": {"start": [780, 934, 1806], "top": ["193i", 891, 3417], "end": [606, 922, 3488]}, "zero_point_energy_to_add_eV": {"barrier": {"H": 0.049, "D": 0.035}, "reverse_barrier": {"H": -0.044, "D": -0.031}, "reaction_energy": {"H": 0.093, "D": 0.066}}}, "rates": {"about": "Estimates as (kT/h) exp(−barrier/kT), with any zero-point term above, and with no entropy or tunnelling. They are for atoms that already lie as at that end, so the supply of a reactant isn't in them. A barrier under 0.15 eV has none, nor has a path with no top between its ends, or an end that is held or that lies over a dip. The isotope ratio is from the harmonic partition functions of the modes above. An error of 0.1 eV is a factor of 18 at 125 °C, and of 6 at 400 °C.", "forward at 125 °C": {"log10_per_second": {"HSE06": -31.6, "HISS": -33.6, "r²SCAN": -32.9}, "spread_in_decades": 2.0, "rate_over_that_with_D_for_every_moving_H": 0.7}, "forward at 400 °C": {"log10_per_second": {"HSE06": -13.2, "HISS": -14.4, "r²SCAN": -13.9}, "spread_in_decades": 1.2, "rate_over_that_with_D_for_every_moving_H": 0.9}}, "electrons_in_HSE06": {"gap of monoclinic HfO₂, eV": 5.68, "start": {"iao_charges": {"H268": -0.32, "Hf44": 1.53, "Hf49": 1.55, "O97": -0.75}, "localised orbitals over the valence edge of monoclinic HfO₂": [{"eV": 5.73, "spin": "both", "filling": 0.0, "largest_shares": {"Hf44": 0.16, "Hf48": 0.07, "H268": 0.05, "Hf43": 0.03}}]}, "top": {"iao_charges": {"H268": 0.35, "Hf44": 1.25, "Hf49": 1.26, "O97": -0.72}, "localised orbitals over the valence edge of monoclinic HfO₂": [{"eV": 3.49, "spin": "both", "filling": 1.0, "largest_shares": {"Hf44": 0.32, "Hf49": 0.3, "H268": 0.08}}, {"eV": 5.88, "spin": "both", "filling": 0.0, "largest_shares": {"Hf44": 0.15, "Hf49": 0.07, "Hf48": 0.04, "Hf46": 0.03}}]}, "end": {"iao_charges": {"H268": 0.37, "Hf44": 1.24, "Hf49": 1.26, "O97": -0.72}, "localised orbitals over the valence edge of monoclinic HfO₂": [{"eV": 3.5, "spin": "both", "filling": 1.0, "largest_shares": {"Hf44": 0.34, "Hf49": 0.32}}, {"eV": 5.89, "spin": "both", "filling": 0.0, "largest_shares": {"Hf44": 0.15, "Hf49": 0.06, "Hf48": 0.04, "Hf46": 0.03}}]}}, "ends_in_HSE06": {"start": [{"atom": "H268", "bonds_angstrom": {"Hf49": 1.94, "Hf44": 1.952}, "bond_angles_degrees": [145.1]}, {"atom": "Hf44", "bonds_angstrom": {"H268": 1.952, "O121": 2.062, "O97": 2.077, "O118": 2.089, "O135": 2.146, "O104": 2.213, "O149": 2.225}}, {"atom": "Hf49", "bonds_angstrom": {"H268": 1.94, "O124": 1.967, "O114": 2.025, "O141": 2.046, "O244": 2.212, "O108": 2.257}}, {"atom": "O97", "bonds_angstrom": {"Hf35": 2.06, "Hf44": 2.077, "Hf38": 2.086}, "bond_angles_degrees": [105.9, 110.5, 141.2]}], "end": [{"atom": "H268", "bonds_angstrom": {"O97": 0.969}}, {"atom": "Hf44", "bonds_angstrom": {"O121": 2.097, "O118": 2.113, "O149": 2.148, "O135": 2.151, "O97": 2.263, "O104": 2.482, "Hf49": 3.311}}, {"atom": "Hf49", "bonds_angstrom": {"O124": 2.013, "O114": 2.025, "O141": 2.118, "O244": 2.154, "O108": 2.687, "Hf44": 3.311}}, {"atom": "O97", "bonds_angstrom": {"H268": 0.969, "Hf38": 2.188, "Hf35": 2.191, "Hf44": 2.263}, "bond_angles_degrees": [87.6, 96.1, 102.4, 107.7, 114.8, 144.7]}]}, "near_atoms_in_HSE06_angstrom": {"start": {"H268": [0.07, 0.34, 2.23], "O97": [-0.18, 0.95, -0.29], "O114": [2.13, -0.58, 0.48], "O81": [-1.01, -1.5, -1.52], "O124": [-0.9, -1.88, 1.12], "Hf35": [-1.93, 0.31, -1.16], "Hf49": [0.86, -1.39, 1.84], "Hf38": [1.82, 1.34, -0.74], "Hf44": [-0.59, 2.01, 1.45], "O79": [1.78, -0.27, -2.09], "O121": [1.42, 2.31, 1.09], "O118": [-2.43, 1.76, 0.5], "O56": [-0.85, 0.67, -2.96], "O85": [1.39, 3.18, -1.46], "O244": [2.35, -0.23, 3.0], "O149": [-2.0, 1.32, 3.02], "O104": [-0.85, 3.87, 0.29], "O146": [-1.31, -1.0, 4.18], "O135": [-0.33, 3.65, 2.82], "O248": [1.92, 2.39, 3.58], "Si189": [2.17, 0.85, 4.2], "Si161": [-2.12, 0.45, 4.39], "O242": [0.89, 0.33, 4.99]}, "top, those over 0.1 Å from the start": {"H268": [0.0, 0.0, 0.0], "O97": [-0.14, 0.89, -0.37], "Hf35": [-2.06, 0.3, -1.24], "Hf49": [0.8, -1.2, 1.99], "Hf38": [1.94, 1.38, -0.76], "Hf44": [-0.54, 1.89, 1.61], "O118": [-2.33, 1.69, 0.51]}, "end, those over 0.1 Å from the start": {"H268": [0.04, -0.14, -0.26], "O97": [-0.13, 0.81, -0.34], "Hf35": [-2.06, 0.31, -1.23], "Hf49": [0.77, -1.15, 1.99], "Hf38": [1.94, 1.38, -0.75], "Hf44": [-0.54, 1.87, 1.63], "O118": [-2.32, 1.69, 0.5]}}, "other_routes_in_r²SCAN": ["Its end relaxed to the start's bonds, or most of the way."], "run_times": ["r²SCAN relaxation in our DFT code (267 atoms): 128 s on 16 vCPUs (AMD EPYC).", "r²SCAN single point with a search for lower states in our DFT code, 4 runs (267 atoms): 174 to 511 s each on 32 vCPUs (AMD EPYC, Intel Xeon).", "sketches of the reaction's routes from a model of springs: 5 s on 2 vCPUs (Intel Xeon).", "searches for saddles and their ends with a learned potential, and not DFT (267 atoms): 11 s on one shared H100.", "r²SCAN single point in our DFT code, 4 runs (267 atoms): 76 to 169 s each on 16 vCPUs (AMD EPYC, Intel Xeon).", "r²SCAN relaxation of a reaction's end in our DFT code, 8 runs (267 atoms): 120 to 379 s each on 16 vCPUs (AMD EPYC, Intel Xeon).", "r²SCAN elastic band in our DFT code (267 atoms): 517 s on 32 vCPUs (AMD EPYC).", "HSE06 relaxation in our DFT code (267 atoms): 445 s on 32 vCPUs (AMD EPYC).", "HSE06 single point with a search for lower states in our DFT code, 4 runs (267 atoms): 61 to 73 s each on one H200.", "HSE06 relaxation of a reaction's end in our DFT code, 2 runs (267 atoms): 19 to 22 s each on one H200.", "HSE06 elastic band in our DFT code (267 atoms): 125 s on one H200.", "HISS single point with a search for lower states in our DFT code, 4 runs (267 atoms): 78 to 96 s each on one H200.", "r²SCAN displacements of hydrogen in our DFT code, 3 runs (267 atoms): 230 to 281 s each on 16 vCPUs (AMD EPYC)."]}